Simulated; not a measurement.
{"material": "amorphous SiO₂/largely crystalline HfO₂ with an oxide layer of 75% Rb and 25% Ti", "family": "dipole layers between amorphous silica and largely crystalline hafnia", "design": {"dopant": "Ti", "codopant": "Rb", "share": 75}, "added_cations_1e14_per_cm2": {"Rb": 5.44, "Ti": 1.81}, "method": "Learned potentials made this structure. NEP89 quenched the two films, and PET-MAD relaxed them, and then, with every mass set to 25 u, melted the middle of the stack at 5000 K, held it at 3200 K for 4.5 ps, cooled it to 1400 K in 9 ps and then to 100 K, and relaxed it. r²SCAN at 500 eV (PAW, Γ point, dipole correction) then relaxed it for up to 12 steps, towards 0.12 eV/Å. Atoms tagged 0 stayed where the potentials put them, and those tagged 2 moved as one body. The undoped stacks' and crystalline oxides' values were calculated beforehand in the DFT code, with the same PAW files. A threshold shift is the vacuum step of a blank, which is the same stack with a layer of HfO₂, less this stack's.", "check_against_measurements": "This method missed its check: for six elements, differences between mean shifts were 0.32 V off, where 0.25 was allowed and predicting no change gives 0.44. That supports a large change's direction, and not its size. The other quantities are unchecked. No measured shift was compared for Rb. Measured with Ti alone, in other stacks: about +0.25 V for 1 nm of its oxide (Maeng et al., Applied Physics Letters 96, 082905, 2010).", "limits": "There is no silicon channel, gate metal or fixed charge, and the layer was put at the interface by hand. The potentials have no explicit long-range electrostatics. PET-MAD's energies favour large dipoles more than r²SCAN's do, so it probably exaggerates differences between layers. The slab's free faces can set its gap. The melt's height is fixed by an assumed volume for each oxide, which the added thickness mostly repeats.", "note": "This is one small glass. Its step scatters from glass to glass by 0.6 to 1.2 V, depending on the layer, so only the mean of many is a prediction. A state's shares are as the DFT code divides it among the atoms, and another division would give other shares.", "zero_of_the_shifts": "The blank only adds HfO₂ to HfO₂, which should shift nothing, yet its vacuum step lies 0.26 ± 0.05 V from that of the stack with no layer, for an unknown cause. So the zero of these shifts is unsure by about that much, and those from the blank were mostly more negative than the measured ones.", "threshold_shift_of_all_cells_V": {"mean": -1.564, "standard_error": 0.106, "cells": 126, "mean_from_the_stack_with_no_layer": -1.302}, "r2SCAN": {"vacuum_step_hafnia_less_silica_eV": 0.617, "slab_gap_eV": 1.797, "highest_filled_state_shares": {"Si": 0.0, "O": 0.92, "Hf": 0.05, "Rb": 0.03, "Ti": 0.0}, "lowest_empty_state_shares": {"Si": 0.02, "O": 0.22, "Hf": 0.0, "Rb": 0.0, "Ti": 0.76}, "threshold_shift_V": -2.161, "largest_force_left_eV_per_angstrom": 0.992, "dopants": {"Rb": {"effective_coordination_number": 4.78, "oxygen_bond_angstrom": 2.844, "share_of_its_oxygens_on_Si": 0.43, "share_of_its_oxygens_on_Hf": 0.57}, "Ti": {"effective_coordination_number": 3.84, "oxygen_bond_angstrom": 1.837, "share_of_its_oxygens_on_Si": 0.75, "share_of_its_oxygens_on_Hf": 0.25}}, "Si_O_Si_bridges": 44, "oxygens_on_one_Si": 8, "O_O_bonds": 0}, "structure_from_the_learned_potentials": {"cell_angstrom": [10.5, 10.5, 29.0], "elements": "Si O Si Si Si O O O O Si O O Si O O O O O Si O O Si O O Si Si O Si O Si O O O O Si O O Si O Si O O O Si Si O Si Si Si O Si O O O Si O O O O O O O O Si O O O O O Si O O Hf O Hf O O O O O O Hf O O O Hf Hf O Hf O O Hf Hf Hf O O Hf O Hf O O Hf Hf Hf O Hf O O O Hf O O Hf Hf Hf O O O O O O Hf O O Hf O O O O O O O O O O Hf O O Hf Hf O O O O O O O Rb Rb Ti O Rb Rb O O Rb O Rb Ti", "tags": "000010011100010000011100110110011101101110000110110000111001101111001000221212122212212122222111211121122122221122122121122111222221111112111111111111111111111", "positions_angstrom": [[8.664, 9.329, 6.162], [10.185, 8.838, 6.101], [7.684, 6.596, 6.015], [7.259, 2.282, 8.441], [7.603, 7.5, 11.55], [2.057, 10.131, 6.083], [5.978, 1.662, 7.647], [2.116, 2.154, 10.479], [7.292, 5.952, 11.893], [2.771, 2.379, 9.013], [9.453, 3.037, 5.168], [3.985, 9.291, 7.558], [4.941, 5.082, 6.188], [9.658, 9.88, 9.518], [10.035, 4.465, 7.417], [1.264, 8.725, 8.147], [8.048, 9.364, 7.682], [1.68, 3.224, 8.214], [7.469, 8.053, 8.481], [3.322, 8.505, 12.153], [3.624, 7.478, 9.648], [3.501, 9.986, 12.78], [6.226, 5.941, 5.672], [8.746, 0.332, 5.551], [5.227, 4.372, 9.129], [5.854, 5.121, 12.085], [8.416, 2.32, 7.325], [8.879, 0.433, 10.459], [4.132, 3.203, 9.272], [5.539, 1.998, 6.101], [4.389, 0.881, 5.831], [0.047, 6.148, 12.343], [0.476, 8.024, 10.725], [8.096, 1.603, 9.656], [3.386, 0.126, 6.872], [7.538, 10.423, 11.298], [2.431, 5.704, 11.505], [2.026, 5.938, 6.035], [2.224, 0.515, 12.486], [5.986, 9.823, 11.278], [6.721, 3.688, 9.07], [6.88, 1.986, 5.178], [7.811, 8.13, 5.414], [4.512, 8.522, 8.859], [0.859, 4.606, 8.331], [0.494, 4.927, 9.897], [1.336, 0.935, 11.179], [1.22, 8.806, 6.525], [0.942, 5.015, 11.511], [5.198, 5.272, 10.506], [9.922, 4.499, 5.788], [8.8, 5.603, 5.393], [1.813, 5.718, 7.636], [5.887, 7.891, 8.341], [10.469, 7.777, 12.269], [10.158, 1.04, 11.357], [6.223, 8.316, 11.868], [4.932, 5.23, 7.792], [3.539, 5.602, 5.57], [0.656, 8.616, 13.453], [3.458, 9.926, 14.38], [0.9, 5.006, 5.272], [5.16, 9.71, 9.897], [0.627, 9.14, 9.571], [7.946, 7.816, 9.996], [8.849, 8.057, 12.403], [4.967, 3.49, 5.877], [1.839, 7.519, 5.782], [1.64, 10.236, 10.144], [8.409, 1.913, 5.754], [7.998, 6.759, 7.629], [3.024, 1.074, 8.116], [6.201, 5.202, 22.306], [7.312, 3.452, 22.016], [4.506, 10.436, 19.654], [10.034, 10.449, 21.818], [3.153, 3.286, 18.054], [7.643, 1.703, 23.83], [8.385, 3.453, 18.071], [4.834, 1.699, 23.782], [10.033, 3.445, 21.814], [3.536, 10.449, 23.405], [8.652, 8.68, 19.945], [2.064, 10.448, 22.013], [7.314, 10.454, 22.016], [1.907, 8.719, 18.36], [0.949, 1.699, 22.295], [5.938, 5.196, 20.156], [0.951, 8.699, 22.298], [2.392, 8.7, 23.827], [2.391, 1.702, 23.821], [8.788, 3.449, 23.403], [0.95, 5.198, 22.296], [9.835, 3.478, 19.684], [5.909, 10.474, 18.156], [8.346, 10.458, 18.128], [6.201, 8.703, 22.304], [8.353, 6.936, 18.08], [9.832, 6.916, 19.676], [8.669, 1.715, 19.975], [4.785, 10.452, 21.822], [4.455, 6.937, 19.632], [1.943, 5.162, 18.113], [8.788, 10.451, 23.405], [7.645, 5.2, 23.832], [1.962, 1.666, 18.582], [10.086, 1.7, 23.774], [4.835, 5.2, 23.78], [2.063, 6.949, 22.014], [6.198, 1.702, 22.305], [4.983, 0.1, 12.321], [3.41, 1.682, 20.019], [3.537, 6.948, 23.406], [3.534, 3.449, 23.405], [9.795, 10.44, 19.686], [10.031, 6.948, 21.814], [4.834, 8.699, 23.777], [3.412, 8.71, 19.874], [2.392, 5.199, 23.826], [0.615, 6.941, 18.174], [5.946, 1.694, 20.162], [8.79, 6.949, 23.406], [7.644, 8.705, 23.831], [8.626, 5.193, 19.952], [4.486, 3.445, 19.635], [3.435, 5.172, 19.756], [4.783, 6.95, 21.821], [10.086, 5.197, 23.771], [4.783, 3.449, 21.822], [2.064, 3.451, 22.009], [10.086, 8.694, 23.774], [5.932, 3.437, 18.17], [0.631, 0.022, 18.236], [3.124, 7.004, 18.061], [0.686, 1.71, 20.19], [7.201, 8.702, 18.582], [0.643, 5.173, 20.103], [7.313, 6.953, 22.021], [7.212, 1.701, 18.618], [7.177, 5.198, 18.588], [0.641, 3.334, 18.174], [5.946, 8.717, 20.145], [5.89, 6.948, 18.161], [1.814, 5.122, 16.21], [0.791, 3.688, 12.327], [0.672, 8.696, 20.11], [3.128, 0.003, 18.11], [3.922, 7.084, 15.494], [2.695, 3.389, 14.187], [1.55, 9.804, 14.831], [4.793, 6.133, 12.796], [8.664, 3.586, 11.577], [5.702, 1.522, 14.685], [6.057, 3.706, 12.71], [1.643, 8.771, 16.279], [10.124, 3.083, 15.726], [1.014, 0.864, 15.219], [10.208, 6.856, 15.629], [3.735, 6.877, 11.42]]}, "structure_after_r2SCAN": {"cell_angstrom": [10.5, 10.5, 29.0], "elements": "Si O Si Si Si O O O O Si O O Si O O O O O Si O O Si O O Si Si O Si O Si O O O O Si O O Si O Si O O O Si Si O Si Si Si O Si O O O Si O O O O O O O O Si O O O O O Si O O Hf O Hf O O O O O O Hf O O O Hf Hf O Hf O O Hf Hf Hf O O Hf O Hf O O Hf Hf Hf O Hf O O O Hf O O Hf Hf Hf O O O O O O Hf O O Hf O O O O O O O O O O Hf O O Hf Hf O O O O O O O Rb Rb Ti O Rb Rb O O Rb O Rb Ti", "tags": "000010011100010000011100110110011101101110000110110000111001101111001000221212122212212122222111211121122122221122122121122111222221111112111111111111111111111", "positions_angstrom": [[8.664, 9.329, 6.162], [10.185, 8.838, 6.101], [7.684, 6.596, 6.015], [7.259, 2.282, 8.441], [7.56, 7.466, 11.532], [2.057, 10.131, 6.083], [5.978, 1.662, 7.647], [2.096, 2.102, 10.477], [7.237, 5.912, 11.852], [2.757, 2.367, 9.026], [9.453, 3.037, 5.168], [3.985, 9.291, 7.558], [4.941, 5.082, 6.188], [9.629, 9.863, 9.517], [10.035, 4.465, 7.417], [1.264, 8.725, 8.147], [8.048, 9.364, 7.682], [1.68, 3.224, 8.214], [7.469, 8.053, 8.481], [3.222, 8.469, 11.953], [3.605, 7.43, 9.554], [3.403, 9.848, 12.769], [6.226, 5.941, 5.672], [8.746, 0.332, 5.551], [5.214, 4.356, 9.118], [5.764, 5.144, 12.04], [8.416, 2.32, 7.325], [8.839, 0.405, 10.466], [4.123, 3.185, 9.275], [5.539, 1.998, 6.101], [4.389, 0.881, 5.831], [-0.037, 6.067, 12.295], [0.43, 7.946, 10.672], [8.091, 1.598, 9.653], [3.386, 0.126, 6.872], [7.474, 10.41, 11.275], [2.357, 5.546, 11.493], [2.026, 5.938, 6.035], [2.21, 0.488, 12.521], [5.919, 9.806, 11.327], [6.713, 3.688, 9.054], [6.88, 1.986, 5.178], [7.811, 8.13, 5.414], [4.512, 8.522, 8.859], [0.859, 4.606, 8.331], [0.431, 4.916, 9.859], [1.306, 0.902, 11.215], [1.22, 8.806, 6.525], [0.835, 4.924, 11.475], [5.155, 5.288, 10.454], [9.922, 4.499, 5.788], [8.8, 5.603, 5.393], [1.813, 5.718, 7.636], [5.887, 7.891, 8.341], [10.414, 7.693, 12.214], [10.122, 0.98, 11.381], [6.205, 8.295, 11.866], [4.932, 5.23, 7.792], [3.539, 5.602, 5.57], [0.62, 8.537, 13.371], [3.336, 9.474, 14.321], [0.9, 5.006, 5.272], [5.111, 9.686, 9.929], [0.596, 9.115, 9.575], [7.931, 7.787, 9.988], [8.809, 8.01, 12.379], [4.967, 3.49, 5.877], [1.839, 7.519, 5.782], [1.601, 10.2, 10.178], [8.409, 1.913, 5.754], [7.998, 6.759, 7.629], [3.024, 1.074, 8.116], [5.832, 4.151, 22.021], [6.943, 2.401, 21.731], [4.162, 9.412, 19.384], [9.665, 9.398, 21.533], [2.834, 2.246, 17.73], [7.274, 0.652, 23.545], [8.056, 2.403, 17.784], [4.465, 0.648, 23.497], [9.664, 2.394, 21.529], [3.167, 9.398, 23.12], [8.295, 7.624, 19.678], [1.695, 9.397, 21.728], [6.945, 9.403, 21.731], [1.599, 7.666, 18.213], [0.58, 0.648, 22.01], [5.582, 4.163, 19.86], [0.582, 7.648, 22.013], [2.023, 7.649, 23.542], [2.022, 0.651, 23.536], [8.419, 2.398, 23.118], [0.582, 4.147, 22.011], [9.501, 2.432, 19.392], [5.572, 9.431, 17.866], [8.023, 9.405, 17.866], [5.832, 7.652, 22.019], [8.035, 5.888, 17.786], [9.48, 5.868, 19.397], [8.315, 0.673, 19.712], [4.416, 9.401, 21.537], [4.145, 5.887, 19.383], [1.628, 4.149, 17.865], [8.419, 9.4, 23.12], [7.276, 4.149, 23.547], [1.566, 0.606, 18.164], [9.717, 0.649, 23.489], [4.466, 4.15, 23.496], [1.694, 5.898, 21.729], [5.829, 0.651, 22.02], [4.896, 0.008, 12.397], [3.022, 0.636, 19.651], [3.168, 5.897, 23.121], [3.165, 2.398, 23.12], [9.445, 9.386, 19.426], [9.662, 5.897, 21.529], [4.466, 7.648, 23.492], [3.061, 7.674, 19.662], [2.022, 4.148, 23.542], [0.305, 5.942, 17.899], [5.575, 0.641, 19.865], [8.422, 5.898, 23.121], [7.276, 7.654, 23.546], [8.275, 4.143, 19.675], [4.122, 2.386, 19.359], [3.084, 4.118, 19.473], [4.414, 5.899, 21.536], [9.717, 4.146, 23.486], [4.414, 2.398, 21.537], [1.694, 2.4, 21.724], [9.718, 7.644, 23.489], [5.585, 2.392, 17.889], [0.297, -1.122, 17.982], [2.811, 5.981, 17.833], [0.328, 0.66, 19.844], [6.865, 7.658, 18.315], [0.294, 4.142, 19.792], [6.944, 5.902, 21.736], [6.902, 0.652, 18.359], [6.85, 4.148, 18.311], [0.308, 2.341, 17.872], [5.588, 7.662, 19.85], [5.558, 5.907, 17.863], [1.54, 4.186, 15.935], [0.639, 3.566, 12.234], [0.308, 7.631, 19.863], [2.825, -1.076, 17.815], [3.987, 6.493, 15.524], [2.983, 3.358, 13.698], [1.535, 9.234, 14.996], [4.717, 6.204, 12.694], [8.466, 3.345, 11.973], [4.281, 0.955, 15.939], [5.864, 3.736, 12.689], [1.54, 7.806, 16.029], [10.013, 2.35, 15.392], [1.306, 0.279, 15.874], [9.984, 6.049, 15.397], [3.596, 6.812, 11.318]]}, "run_times": ["melt and quench of 2 cells with the learned potential PET-MAD, 64 runs (159 atoms): 2,963 to 5,869 s each on 4 vCPUs (AMD EPYC, Intel Xeon).", "r²SCAN relaxation, 126 runs (159 atoms): 98 to 1,283 s each on 16 vCPUs (AMD EPYC, Intel Xeon).", "HSE06 single point, 4 runs (159 atoms): 597 to 708 s each on 16 vCPUs (AMD EPYC)."]}